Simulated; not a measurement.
{"formula": "Ca6Pd3Au", "space_group": "P2_1/m", "property": "orbital make-up of the electronic states", "method": {"name": "r²SCAN, with Löwdin's projections of the states", "program": "our DFT code", "known_error": "In our tests on 61 crystals, our DFT code and VASP agreed within 0.05 eV on a centre and 1 point on a share nine times in ten, but another choice of orbitals often changes a share by 10 to 60% of itself, and typically moves a centre by 0.1 eV, or by 0.3 for an early metal's d and 0.7 for a metal's p."}, "notes": ["Our DFT code projects the states on free atoms' orbitals, made orthogonal by Löwdin's method, and our own script averages over energy, so counts and shares are approximate.", "A shell's centre is the mean energy of the middle 80% of its filled states, over all its element's atoms, and its marks are the means around their 10% and 90% points. Its count includes its share of the bonds, so a formally empty shell has one too.", "Energies are from the Fermi level, and states are counted down to −12 eV. A shell may have gaps between its marks, so its centre is a mean and needn't be a level. Weight in a distant band can pull a mark far out, and the centre too.", "Densities of states are of both spins, and are converged to about 5%, except beside narrow peaks and in dips. Those at the Fermi level are averaged over about 0.1 eV, so beside a steep edge they take in its tail.", "The empty d shell of Ca is projected on for the shares, and not for the counts.", "The d shell of Ca is wide enough to take in part of the neighbours' states, so its weight at the Fermi level can be too high.", "These states are calculated without spin–orbit coupling, which would split Au 5d."], "caution": "Some of these results are doubtful; see the notes after them.", "structure": {"cell": {"a": 10.782, "b": 4.201, "c": 12.956, "beta": 110.33}, "sites": [["Ca", "2e", 0.0176, 0.25, 0.3892], ["Ca", "2e", 0.0728, 0.25, 0.9097], ["Ca", "2e", 0.3891, 0.25, 0.5691], ["Ca", "2e", 0.6553, 0.25, 0.1976], ["Ca", "2e", 0.6567, 0.25, 0.9013], ["Ca", "2e", 0.7567, 0.25, 0.678], ["Pd", "2e", 0.1433, 0.25, 0.1581], ["Pd", "2e", 0.4071, 0.25, 0.968], ["Pd", "2e", 0.806, 0.25, 0.4724], ["Au", "2e", 0.423, 0.25, 0.2901]], "relaxed_in": "r²SCAN", "starting_structure": "a calculated one from the Alexandria database"}, "values": {"filled_shells": {"Pd 4d": {"electrons_per_atom": 9.7, "centre_eV": -2.86, "lower_mark_eV": -3.4, "upper_mark_eV": -2.2}, "Au 5d": {"electrons_per_atom": 9.8, "centre_eV": -4.89, "lower_mark_eV": -5.1, "upper_mark_eV": -4.4}}, "states_at_the_fermi_level_per_eV_per_atom": 0.53, "mean_states_per_eV_per_atom_in_ranges_from_the_fermi_level": {"−1.5 to 0 eV": 0.38, "−0.3 to 0 eV": 0.48, "0 to 0.3 eV": 0.53, "0 to 1.5 eV": 0.66}, "shares_at_the_fermi_level_percent": {"Ca 3d": 48, "Pd 4d": 5, "Au 5d": 1, "the rest": 46}, "states_at_the_fermi_level_per_eV_per_atom_of_its_element": {"Ca 3d": 0.42, "Pd 4d": 0.086, "Au 5d": 0.041}}, "ground_state": {"method": "r²SCAN", "program": "our DFT code", "energy_above_hull_meV_per_atom": 78, "magnetic_order": "none"}, "notes_on_the_results": {"notes": ["Within 1.5 eV of the Fermi level the density of states, per eV and atom and averaged over about 0.1 eV, is highest (1.03) at the upper end of that range. Within 1.5 eV of the Fermi level it is lowest (0.26) at −1.30 eV.", "The rest of the states lies in shells that aren't named, such as most elements' outer s, or in no orbital, as between the atoms. At the Fermi level it is so large that the named shells are a poor description. Most metals' empty p shells aren't projected on, so their neighbours' counts and shares take in part of that weight."]}, "run_times": {"this_property": ["Our DFT code, r²SCAN single point with density of states, 2 runs (20 atoms, 108 k-points, 672-point k-mesh for the density of states): 80 to 89 s each on 16 vCPUs (AMD EPYC).", "Of these, the runs added for the analysis of the shells (methods run: r²SCAN) used 21 vCPU-minutes.", "Of these, the runs added for the analysis of the Fermi level (methods run: r²SCAN) used 24 vCPU-minutes.", "A calculation may also rest on runs that weren't added for it."]}}